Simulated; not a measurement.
{"formula": "BaSr3P2Br2", "space_group": "Cm", "property": "Bader charges", "method": {"name": "r²SCAN+rVV10, with Bader's analysis of the density", "program": "our DFT code", "known_error": "In our tests on over 100 crystals, our DFT code's and VASP's mean charges of an element differed by 0.01 e in the median, and by about 0.3 e at most, in perchlorates, where our DFT code's match a calculation with all the electrons."}, "notes": ["A Bader charge is not an oxidation state: in a salt it's usually smaller, and in an alloy it also counts how the atoms share the space.", "Our own script averages the atoms' charges, and gives any maximum of the density on a bond between two like atoms of a non-metal or metalloid to those atoms.", "The remaining notes are on the crystal's structure and ground state.", "The gap in r²SCAN+rVV10 is typically 20 to 30% too narrow, by our tests."], "values": {"mean_charges_e": {"Ba": 1.35, "Sr": 1.46, "P": -2.0, "Br": -0.87}, "mean_basin_volumes_Å3": {"Ba": 28.8, "Sr": 20.8, "P": 42.6, "Br": 42.5}}, "structure": {"cell": {"a": 15.112, "b": 4.501, "c": 7.807, "beta": 99.96}, "sites": [["Ba", "2a", 0, 0, 0], ["Sr", "2a", 0.2174, 0, 0.7382], ["Sr", "2a", 0.5089, 0, 0.5046], ["Sr", "2a", 0.7144, 0, 0.2407], ["P", "2a", 0.1117, 0, 0.3754], ["P", "2a", 0.6153, 0, 0.8688], ["Br", "2a", 0.3542, 0, 0.1338], ["Br", "2a", 0.8589, 0, 0.6072]], "relaxed_in": "r²SCAN+rVV10", "starting_structure": "a calculated one, made by putting other elements into a structure from the Materials Project or the Crystallography Open Database and relaxing it with the learned potential PET-OMat"}, "ground_state": {"method": "r²SCAN+rVV10", "program": "our DFT code", "energy_above_hull_meV_per_atom": 7, "magnetic_order": "none"}, "run_times": {"this_property": ["Our DFT code, r²SCAN+rVV10 single point with Bader charges (8 atoms, 128 k-points): 48 s on 4 vCPUs (Intel Xeon)."]}}